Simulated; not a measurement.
{"formula": "Pb6PoSe5", "space_group": "C2/m", "property": "Bader charges", "method": {"name": "r²SCAN+rVV10, with Bader's analysis of the density", "program": "our DFT code", "known_error": "In our tests on over 100 crystals, our DFT code's and VASP's mean charges of an element differed by 0.01 e in the median, and by about 0.3 e at most, in perchlorates, where our DFT code's match a calculation with all the electrons."}, "notes": ["A Bader charge is not an oxidation state: in a salt it's usually smaller, and in an alloy it also counts how the atoms share the space.", "Our own script averages the atoms' charges, and gives any maximum of the density on a bond between two like atoms of a non-metal or metalloid to those atoms.", "The values leave out spin–orbit coupling.", "The remaining notes are on the crystal's structure and ground state.", "Nearly all the compounds of Po from which the hull is built are copies of like elements' compounds, so a missing competing phase is likelier than usual.", "Without spin–orbit coupling, the gap in r²SCAN+rVV10 of a compound of Pb, Bi or Po can be far wider than the real one, as it is in PbTe and Bi₂Te₃.", "With spin–orbit coupling a gap in r²SCAN+rVV10 is usually too narrow, so it needn't be nearer the real one than the gap without."], "values": {"mean_charges_e": {"Pb": 0.89, "Po": -0.64, "Se": -0.94}, "mean_basin_volumes_Å3": {"Pb": 26.3, "Po": 40.6, "Se": 32.7}}, "structure": {"cell": {"a": 7.621, "b": 13.224, "c": 7.62, "beta": 109.55}, "sites": [["Pb", "4i", 0.2612, 0, 0.7416], ["Pb", "8j", 0.2402, 0.3261, 0.7438], ["Po", "2a", 0, 0, 0], ["Se", "2d", 0, 0.5, 0.5], ["Se", "4g", 0, 0.3314, 0], ["Se", "4h", 0, 0.1608, 0.5]], "relaxed_in": "r²SCAN+rVV10", "starting_structure": "a guess, made by putting other elements into another crystal's structure, with its cell estimated from like compounds, by learned potentials and a fit to DFT's volumes"}, "ground_state": {"method": "r²SCAN+rVV10", "program": "our DFT code", "energy_above_hull_meV_per_atom": 19, "magnetic_order": "none"}, "run_times": {"this_property": ["Our DFT code, r²SCAN+rVV10 single point with Bader charges (12 atoms, 5×5×5 k-mesh): 14 s on 16 vCPUs (Intel Xeon)."]}}